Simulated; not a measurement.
{"formula": "SrVCoP2", "space_group": "I-4m2", "property": "band gap", "method": {"name": "HSE06, without phonons or spin–orbit coupling", "program": "dft", "known_error": "In our tests HSE06 closed several narrow gaps, of up to 0.3 eV, and an optical one of 0.75 eV. A zero can also be false where the real crystal has a lower symmetry."}, "notes": ["The run keeps the crystal's symmetry, so it could miss a gap that needs orbitals or charges to order.", "The remaining notes are on the crystal's structure and ground state.", "r²SCAN puts the magnetic metals Cr, Fe and Co too low in energy beside many of their compounds, so one that has been made can seem unstable, most of all where that element is among its competing phases.", "r²SCAN can give a metal moments that are too large, or that the real one lacks, and can choose the wrong order."], "caution": "The crystal's structure or ground state is in some doubt; see the notes after the results.", "structure": {"cell": {"a": 3.822, "c": 12.224}, "sites": [["Sr", "2a", 0, 0, 0], ["V", "2c", 0, 0.5, 0.25], ["Co", "2d", 0, 0.5, 0.75], ["P", "4e", 0, 0, 0.3555]], "relaxed_in": "r²SCAN", "starting_structure": "a calculated one from the Alexandria database"}, "values": {"band_gap_eV": 0.0}, "ground_state": {"method": "r²SCAN", "program": "dft", "energy_above_hull_meV_per_atom": 91, "band_gap_eV": 0.0, "magnetic_order": "antiferromagnetic", "kind_of_order_is_decided_in_this_method": false}, "notes_on_the_results": {"notes": ["The remaining notes are on the crystal's structure and ground state.", "The magnetic order is undecided, since the lowest states are too close to rank with confidence."]}, "run_times": {"this_property": ["HSE06 single point with band energies (10 atoms, 147 k-points, bands at 6 k-points, spin-polarised): 6.1 min on 16 vCPUs (AMD EPYC).", "HSE06 single point (10 atoms, 147 k-points, spin-polarised): 2.4 min on 16 vCPUs (AMD EPYC).", "Together these used 2.3 vCPU-hours."]}}